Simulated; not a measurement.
{"material": "amorphous Hf₀.₈Sn₀.₂O₂ on 4H-SiC", "family": "amorphous insulators on GaN and silicon carbide", "design": {"channel": "4H-SiC", "host": "Hf", "guest": "Sn", "share": 0.2, "nitrogen": 0}, "what": "one periodic stack of amorphous Hf₀.₈Sn₀.₂O₂ and 4H-SiC(0001), with two interfaces", "formula": "Hf24Sn6C120H24O72Si120", "method": "Quenched from the melt with the learned potential PET-MAD, and partly relaxed in r²SCAN with the channel's inner planes held. The barriers use this stack's line-up, HSE06 edges for the channel, and dielectric-dependent PBE0 edges for the vibrating glass. The channel is two mirrored halves, whose backs are capped with hydrogen and face each other across a gap.", "check_against_measurements": {"summary": "Barriers for holes were compared with 18 photoemission values from three groups, mostly of simple oxides on GaN. A change of insulator within one group's values was 0.63 eV off, against 1.03 eV for predicting no change, but among the metal oxides alone it was hardly better than predicting no change. Barriers for electrons failed the same check (1.6 eV off, no better than no change), and oxynitrides, the interface's own dipole and the other properties are unchecked.", "properties": {"barrier for holes": {"bar": "missed, with an error in a change of 0.63 eV, where 0.5 was allowed and predicting no change gives 1.03", "least_change_taken_as_resolved": "0.65 eV"}}, "failed": {"barrier for electrons": "an error in a change of 1.63 eV, against a bar of 0.50 and 1.60 for predicting no change"}}, "known_limit": "Against 12 measured cases on GaN and SiC, ten of this method's conduction edges were within about 0.8 eV, as often high as low. MgO's was about 3 eV too low, and that of an oxide of Al and Ti 1.5 eV too high. So a change in the barrier for electrons between insulators was no better than predicting none.", "caveats": ["By our own rule, a cell is partly crystallised if its cations' strongest Bragg peak is over half a perfect crystal's. Glassy ones have 0.15 to 0.4 of it, and some lie between.", "The hybrid's gaps of these glasses can miss those of real films by about 2 eV either way. Silica's is 9.9 eV against a measured 8.9 (Afanas'ev and Stesmans, 2000), and MgO's barriers on GaN are 2.3 eV for holes and 0.1 for electrons, against a measured 1.2 and 2.8 (Supardan and colleagues, 2019)."], "against_photoemission": "This very pair wasn't compared. In the check's HfO₂ on 4H-SiC, the insulator's conduction edge over the channel's valence edge is 0.23 eV above one group's measured value, and the barrier for holes is 0.57 eV above one group's measured value. This design may miss by another amount.", "quench_ps": 13.8, "partly_crystallised": false, "strongest_bragg_peak_of_the_cations": 0.376, "barriers_ev": {"electrons": null, "holes": null}, "r2scan_gap_at_one_k_point_ev": 0.022, "largest_force_left_ev_angstrom": 0.116, "structure_from_learned_potential": {"lattice_angstrom": [[9.228, 5.328, 0.0], [-9.228, 5.328, 0.0], [0.0, 0.0, 43.402]], "sites_fractional": [["Si", 0.0027, 0.5075, 0.6323], ["Si", 0.1703, 0.8386, 0.6307], ["Si", 0.0018, 0.0036, 0.6313], ["Si", 0.1696, 0.3393, 0.6312], ["Si", 0.3362, 0.6724, 0.6315], ["Si", 0.3342, 0.1736, 0.6335], ["Si", 0.5037, 0.5069, 0.6309], ["Si", 0.6725, 0.8384, 0.6316], ["Si", 0.5039, 0.0072, 0.6321], ["Si", 0.6691, 0.3357, 0.6333], ["Si", 0.8357, 0.6718, 0.6314], ["Si", 0.8374, 0.1716, 0.633], ["C", 0.17, 0.6709, 0.6165], ["C", 0.3374, 0.0076, 0.6179], ["C", 0.1685, 0.1706, 0.6171], ["C", 0.3369, 0.5056, 0.6167], ["C", 0.5048, 0.8397, 0.6175], ["C", 0.5028, 0.3379, 0.618], ["C", 0.6696, 0.6717, 0.6169], ["C", 0.8354, 0.0045, 0.6169], ["C", 0.6705, 0.1713, 0.6175], ["C", 0.8333, 0.5031, 0.6176], ["C", 0.0018, 0.8367, 0.6166], ["C", 0.0018, 0.3387, 0.6179], ["Si", 0.1671, 0.667, 0.5735], ["Si", 0.3342, 0.0018, 0.574], ["Si", 0.1671, 0.1671, 0.5737], ["Si", 0.3338, 0.5009, 0.5735], ["Si", 0.501, 0.8347, 0.5738], ["Si", 0.5004, 0.3338, 0.5741], ["Si", 0.6671, 0.6675, 0.5734], ["Si", 0.8333, 0.0008, 0.5736], ["Si", 0.6674, 0.1675, 0.574], ["Si", 0.833, 0.5002, 0.574], ["Si", 0.0001, 0.8337, 0.5734], ["Si", 0.9999, 0.3341, 0.574], ["C", 0.1667, 0.5, 0.559], ["C", 0.3333, 0.8333, 0.559], ["C", 0.1667, 1.0, 0.559], ["C", 0.3333, 0.3333, 0.559], ["C", 0.5, 0.6667, 0.559], ["C", 0.5, 0.1667, 0.559], ["C", 0.6667, 0.5, 0.559], ["C", 0.8333, 0.8333, 0.559], ["C", 0.6667, 1.0, 0.559], ["C", 0.8333, 0.3333, 0.559], ["C", 0.0, 0.6667, 0.559], ["C", 0.0, 0.1667, 0.559], ["Si", 0.1667, 0.5, 0.5154], ["Si", 0.3333, 0.8333, 0.5154], ["Si", 0.1667, 1.0, 0.5154], ["Si", 0.3333, 0.3333, 0.5154], ["Si", 0.5, 0.6667, 0.5154], ["Si", 0.5, 0.1667, 0.5154], ["Si", 0.6667, 0.5, 0.5154], ["Si", 0.8333, 0.8333, 0.5154], ["Si", 0.6667, 1.0, 0.5154], ["Si", 0.8333, 0.3333, 0.5154], ["Si", 0.0, 0.6667, 0.5154], ["Si", 0.0, 0.1667, 0.5154], ["C", 0.1667, 0.6667, 0.5008], ["C", 0.3333, 0.0, 0.5008], ["C", 0.1667, 0.1667, 0.5008], ["C", 0.3333, 0.5, 0.5008], ["C", 0.5, 0.8333, 0.5008], ["C", 0.5, 0.3333, 0.5008], ["C", 0.6667, 0.6667, 0.5008], ["C", 0.8333, 0.0, 0.5008], ["C", 0.6667, 0.1667, 0.5008], ["C", 0.8333, 0.5, 0.5008], ["C", 0.0, 0.8333, 0.5008], ["C", 0.0, 0.3333, 0.5008], ["Si", 0.1667, 0.6667, 0.4574], ["Si", 0.3333, 0.0, 0.4574], ["Si", 0.1667, 0.1667, 0.4574], ["Si", 0.3333, 0.5, 0.4574], ["Si", 0.5, 0.8333, 0.4574], ["Si", 0.5, 0.3333, 0.4574], ["Si", 0.6667, 0.6667, 0.4574], ["Si", 0.8333, 0.0, 0.4574], ["Si", 0.6667, 0.1667, 0.4574], ["Si", 0.8333, 0.5, 0.4574], ["Si", 0.0, 0.8333, 0.4574], ["Si", 0.0, 0.3333, 0.4574], ["C", 1.0, 0.5, 0.443], ["C", 0.1667, 0.8333, 0.443], ["C", 0.0, 0.0, 0.443], ["C", 0.1667, 0.3333, 0.443], ["C", 0.3333, 0.6667, 0.443], ["C", 0.3333, 0.1667, 0.443], ["C", 0.5, 0.5, 0.443], ["C", 0.6667, 0.8333, 0.443], ["C", 0.5, 1.0, 0.443], ["C", 0.6667, 0.3333, 0.443], ["C", 0.8333, 0.6667, 0.443], ["C", 0.8333, 0.1667, 0.443], ["Si", 1.0, 0.5, 0.3994], ["Si", 0.1667, 0.8333, 0.3994], ["Si", 0.0, 0.0, 0.3994], ["Si", 0.1667, 0.3333, 0.3994], ["Si", 0.3333, 0.6667, 0.3994], ["Si", 0.3333, 0.1667, 0.3994], ["Si", 0.5, 0.5, 0.3994], ["Si", 0.6667, 0.8333, 0.3994], ["Si", 0.5, 1.0, 0.3994], ["Si", 0.6667, 0.3333, 0.3994], ["Si", 0.8333, 0.6667, 0.3994], ["Si", 0.8333, 0.1667, 0.3994], ["C", 0.1667, 0.6667, 0.3848], ["C", 0.3333, 0.0, 0.3848], ["C", 0.1667, 0.1667, 0.3848], ["C", 0.3333, 0.5, 0.3848], ["C", 0.5, 0.8333, 0.3848], ["C", 0.5, 0.3333, 0.3848], ["C", 0.6667, 0.6667, 0.3848], ["C", 0.8333, 0.0, 0.3848], ["C", 0.6667, 0.1667, 0.3848], ["C", 0.8333, 0.5, 0.3848], ["C", 0.0, 0.8333, 0.3848], ["C", 0.0, 0.3333, 0.3848], ["H", 0.1667, 0.6667, 0.3602], ["H", 0.3333, 0.0, 0.3602], ["H", 0.1667, 0.1667, 0.3602], ["H", 0.3333, 0.5, 0.3602], ["H", 0.5, 0.8333, 0.3602], ["H", 0.5, 0.3333, 0.3602], ["H", 0.6667, 0.6667, 0.3602], ["H", 0.8333, 0.0, 0.3602], ["H", 0.6667, 0.1667, 0.3602], ["H", 0.8333, 0.5, 0.3602], ["H", 0.0, 0.8333, 0.3602], ["H", 0.0, 0.3333, 0.3602], ["Si", 0.9971, 0.4976, 0.0017], ["Si", 0.1627, 0.8266, 0.9987], ["Si", 0.9937, 0.9931, 0.9983], ["Si", 0.1649, 0.3314, 0.9979], ["Si", 0.3301, 0.6659, 0.0009], ["Si", 0.3312, 0.166, 0.0004], ["Si", 0.4976, 0.4991, 0.0], ["Si", 0.663, 0.8289, 0.9994], ["Si", 0.4944, 0.9966, 0.9977], ["Si", 0.6628, 0.3338, 0.002], ["Si", 0.8306, 0.6655, 0.9997], ["Si", 0.831, 0.1666, 0.9991], ["C", 0.1639, 0.6635, 0.0156], ["C", 0.3292, 0.9966, 0.0137], ["C", 0.1619, 0.1631, 0.0135], ["C", 0.331, 0.4985, 0.0145], ["C", 0.4982, 0.833, 0.0143], ["C", 0.4972, 0.3334, 0.0156], ["C", 0.6643, 0.6646, 0.0152], ["C", 0.8294, 0.9986, 0.0137], ["C", 0.6626, 0.1644, 0.014], ["C", 0.8311, 0.4992, 0.0154], ["C", 0.9986, 0.8305, 0.0144], ["C", 0.9982, 0.3308, 0.0146], ["Si", 0.1663, 0.6663, 0.0582], ["Si", 0.3324, 0.9991, 0.0572], ["Si", 0.1654, 0.1659, 0.0571], ["Si", 0.3328, 0.4996, 0.0576], ["Si", 0.5001, 0.8337, 0.0575], ["Si", 0.4996, 0.3337, 0.0583], ["Si", 0.6663, 0.6664, 0.0579], ["Si", 0.8327, 0.9998, 0.0572], ["Si", 0.6657, 0.1656, 0.0575], ["Si", 0.8331, 0.5003, 0.0582], ["Si", 0.0001, 0.8332, 0.0574], ["Si", 0.0, 0.3326, 0.0577], ["C", 0.1667, 0.5, 0.0724], ["C", 0.3333, 0.8333, 0.0724], ["C", 0.1667, 1.0, 0.0724], ["C", 0.3333, 0.3333, 0.0724], ["C", 0.5, 0.6667, 0.0724], ["C", 0.5, 0.1667, 0.0724], ["C", 0.6667, 0.5, 0.0724], ["C", 0.8333, 0.8333, 0.0724], ["C", 0.6667, 1.0, 0.0724], ["C", 0.8333, 0.3333, 0.0724], ["C", 0.0, 0.6667, 0.0724], ["C", 0.0, 0.1667, 0.0724], ["Si", 0.1667, 0.5, 0.116], ["Si", 0.3333, 0.8333, 0.116], ["Si", 0.1667, 1.0, 0.116], ["Si", 0.3333, 0.3333, 0.116], ["Si", 0.5, 0.6667, 0.116], ["Si", 0.5, 0.1667, 0.116], ["Si", 0.6667, 0.5, 0.116], ["Si", 0.8333, 0.8333, 0.116], ["Si", 0.6667, 1.0, 0.116], ["Si", 0.8333, 0.3333, 0.116], ["Si", 0.0, 0.6667, 0.116], ["Si", 0.0, 0.1667, 0.116], ["C", 0.1667, 0.6667, 0.1306], ["C", 0.3333, 0.0, 0.1306], ["C", 0.1667, 0.1667, 0.1306], ["C", 0.3333, 0.5, 0.1306], ["C", 0.5, 0.8333, 0.1306], ["C", 0.5, 0.3333, 0.1306], ["C", 0.6667, 0.6667, 0.1306], ["C", 0.8333, 0.0, 0.1306], ["C", 0.6667, 0.1667, 0.1306], ["C", 0.8333, 0.5, 0.1306], ["C", 0.0, 0.8333, 0.1306], ["C", 0.0, 0.3333, 0.1306], ["Si", 0.1667, 0.6667, 0.174], ["Si", 0.3333, 0.0, 0.174], ["Si", 0.1667, 0.1667, 0.174], ["Si", 0.3333, 0.5, 0.174], ["Si", 0.5, 0.8333, 0.174], ["Si", 0.5, 0.3333, 0.174], ["Si", 0.6667, 0.6667, 0.174], ["Si", 0.8333, 0.0, 0.174], ["Si", 0.6667, 0.1667, 0.174], ["Si", 0.8333, 0.5, 0.174], ["Si", 0.0, 0.8333, 0.174], ["Si", 0.0, 0.3333, 0.174], ["C", 1.0, 0.5, 0.1884], ["C", 0.1667, 0.8333, 0.1884], ["C", 0.0, 0.0, 0.1884], ["C", 0.1667, 0.3333, 0.1884], ["C", 0.3333, 0.6667, 0.1884], ["C", 0.3333, 0.1667, 0.1884], ["C", 0.5, 0.5, 0.1884], ["C", 0.6667, 0.8333, 0.1884], ["C", 0.5, 1.0, 0.1884], ["C", 0.6667, 0.3333, 0.1884], ["C", 0.8333, 0.6667, 0.1884], ["C", 0.8333, 0.1667, 0.1884], ["Si", 1.0, 0.5, 0.232], ["Si", 0.1667, 0.8333, 0.232], ["Si", 0.0, 0.0, 0.232], ["Si", 0.1667, 0.3333, 0.232], ["Si", 0.3333, 0.6667, 0.232], ["Si", 0.3333, 0.1667, 0.232], ["Si", 0.5, 0.5, 0.232], ["Si", 0.6667, 0.8333, 0.232], ["Si", 0.5, 1.0, 0.232], ["Si", 0.6667, 0.3333, 0.232], ["Si", 0.8333, 0.6667, 0.232], ["Si", 0.8333, 0.1667, 0.232], ["C", 0.1667, 0.6667, 0.2466], ["C", 0.3333, 0.0, 0.2466], ["C", 0.1667, 0.1667, 0.2466], ["C", 0.3333, 0.5, 0.2466], ["C", 0.5, 0.8333, 0.2466], ["C", 0.5, 0.3333, 0.2466], ["C", 0.6667, 0.6667, 0.2466], ["C", 0.8333, 0.0, 0.2466], ["C", 0.6667, 0.1667, 0.2466], ["C", 0.8333, 0.5, 0.2466], ["C", 0.0, 0.8333, 0.2466], ["C", 0.0, 0.3333, 0.2466], ["H", 0.1667, 0.6667, 0.2712], ["H", 0.3333, 0.0, 0.2712], ["H", 0.1667, 0.1667, 0.2712], ["H", 0.3333, 0.5, 0.2712], ["H", 0.5, 0.8333, 0.2712], ["H", 0.5, 0.3333, 0.2712], ["H", 0.6667, 0.6667, 0.2712], ["H", 0.8333, 0.0, 0.2712], ["H", 0.6667, 0.1667, 0.2712], ["H", 0.8333, 0.5, 0.2712], ["H", 0.0, 0.8333, 0.2712], ["H", 0.0, 0.3333, 0.2712], ["O", 0.1146, 0.055, 0.8455], ["Hf", 0.5341, 0.4477, 0.8688], ["Hf", 0.1415, 0.9175, 0.8824], ["O", 0.6626, 0.3441, 0.9642], ["O", 0.1051, 0.2975, 0.8186], ["O", 0.6792, 0.8347, 0.6706], ["Hf", 0.5295, 0.3204, 0.7631], ["O", 0.1924, 0.9897, 0.784], ["O", 0.825, 0.6606, 0.9627], ["Sn", 0.8535, 0.8096, 0.9311], ["O", 0.8112, 0.3502, 0.854], ["O", 0.309, 0.5271, 0.7843], ["O", 0.6647, 0.319, 0.6709], ["O", 0.9907, 0.9478, 0.9005], ["Hf", 0.6254, 0.1712, 0.8393], ["O", 0.3513, 0.1858, 0.9638], ["O", 0.736, 0.5766, 0.8505], ["O", 0.6247, 0.1927, 0.9164], ["Sn", 0.2882, 0.9329, 0.7511], ["O", 0.0462, 0.1317, 0.729], ["Hf", 0.3382, 0.3561, 0.6953], ["O", 0.8599, 0.4714, 0.8001], ["Hf", 0.3126, 0.151, 0.8213], ["O", 0.1081, 0.8748, 0.7268], ["O", 0.495, 0.4961, 0.9623], ["O", 0.2972, 0.9662, 0.8425], ["O", 0.1268, 0.5411, 0.8367], ["O", 0.5121, 0.1781, 0.7997], ["Hf", 0.909, 0.5002, 0.7545], ["Sn", 0.2188, 0.7647, 0.8257], ["O", 0.2426, 0.4169, 0.7293], ["O", 0.8299, 0.5874, 0.7215], ["O", 0.991, 0.0027, 0.6685], ["O", 0.5109, 0.8237, 0.9105], ["O", 0.9942, 0.084, 0.7826], ["O", 0.9679, 0.4539, 0.9075], ["O", 0.7187, 0.3182, 0.742], ["O", 0.3277, 0.6711, 0.9634], ["O", 0.5088, 0.5155, 0.6696], ["O", 0.0061, 0.3774, 0.7702], ["Hf", 0.9515, 0.36, 0.8174], ["Hf", 0.4874, 0.2791, 0.9297], ["O", 0.4495, 0.124, 0.7331], ["Hf", 0.5692, 0.8148, 0.8668], ["O", 0.4037, 0.3844, 0.9068], ["Hf", 0.3026, 0.5097, 0.8292], ["Hf", 0.6781, 0.6347, 0.7059], ["O", 0.3549, 0.3513, 0.8384], ["O", 0.975, 0.9739, 0.9617], ["O", 0.6857, 0.4472, 0.9032], ["Sn", 0.1681, 0.3208, 0.9136], ["O", 0.9893, 0.4947, 0.964], ["Hf", 0.1461, 0.6492, 0.9303], ["Hf", 0.9302, 0.0374, 0.8273], ["O", 0.5109, 0.0103, 0.6705], ["Hf", 0.8117, 0.6395, 0.8076], ["O", 0.2717, 0.5505, 0.9135], ["Hf", 0.2941, 0.6192, 0.7451], ["Hf", 0.0229, 0.6912, 0.6958], ["O", 0.6374, 0.5097, 0.7843], ["Hf", 0.9832, 0.9091, 0.7599], ["O", 0.1658, 0.8382, 0.6677], ["Hf", 0.629, 0.1795, 0.7053], ["O", 0.0962, 0.5986, 0.7291], ["O", 0.8172, 0.8404, 0.7262], ["O", 0.3386, 0.0834, 0.9069], ["O", 0.1872, 0.3518, 0.6682], ["O", 0.1679, 0.3369, 0.9613], ["O", 0.0026, 0.5281, 0.6691], ["O", 0.2602, 0.7642, 0.7803], ["Hf", 0.1395, 0.2838, 0.7672], ["O", 0.4877, 0.602, 0.8565], ["O", 0.7699, 0.9161, 0.8553], ["O", 0.3352, 0.1947, 0.6711], ["O", 0.3693, 0.8283, 0.7272], ["O", 0.8389, 0.1663, 0.6708], ["O", 0.6563, 0.8101, 0.9621], ["O", 0.3519, 0.6883, 0.6688], ["O", 0.9889, 0.7094, 0.9086], ["Sn", 0.8139, 0.3278, 0.9375], ["O", 0.8308, 0.1785, 0.9617], ["O", 0.6818, 0.0262, 0.717], ["O", 0.3932, 0.7454, 0.8357], ["O", 0.5591, 0.0077, 0.8682], ["O", 0.8563, 0.8442, 0.8024], ["O", 0.6596, 0.6977, 0.907], ["O", 0.3251, 0.2671, 0.7776], ["O", 0.5029, 0.2493, 0.8558], ["O", 0.5246, 0.4293, 0.7235], ["Hf", 0.461, 0.9826, 0.914], ["O", 0.4844, 0.9916, 0.9606], ["O", 0.2559, 0.8137, 0.9002], ["Sn", 0.4808, 0.648, 0.935], ["Hf", 0.8798, 0.0347, 0.7006], ["O", 0.9569, 0.7061, 0.7726], ["O", 0.5004, 0.6774, 0.7233], ["O", 0.834, 0.6774, 0.6695], ["Hf", 0.8721, 0.5438, 0.8785], ["Hf", 0.51, 0.836, 0.6957], ["O", 0.8022, 0.1464, 0.8208], ["O", 0.1595, 0.7988, 0.9621], ["O", 0.0286, 0.7287, 0.8471]]}, "structure_after_r2scan": {"lattice_angstrom": [[9.228, 5.328, 0.0], [-9.228, 5.328, 0.0], [0.0, 0.0, 43.402]], "sites_fractional": [["Si", 0.0034, 0.5058, 0.6322], ["Si", 0.17, 0.8367, 0.6308], ["Si", 0.0022, 0.0024, 0.6311], ["Si", 0.1708, 0.3382, 0.6312], ["Si", 0.3372, 0.6711, 0.6316], ["Si", 0.3344, 0.1713, 0.6331], ["Si", 0.5035, 0.5042, 0.6312], ["Si", 0.6729, 0.8362, 0.6314], ["Si", 0.5039, 0.004, 0.6321], ["Si", 0.6692, 0.3334, 0.633], ["Si", 0.8358, 0.6696, 0.6315], ["Si", 0.8374, 0.1699, 0.6331], ["C", 0.17, 0.669, 0.6164], ["C", 0.3369, 0.0048, 0.6179], ["C", 0.1681, 0.1686, 0.6168], ["C", 0.3369, 0.5038, 0.6166], ["C", 0.5047, 0.8373, 0.6172], ["C", 0.5025, 0.3356, 0.6177], ["C", 0.6691, 0.6688, 0.6169], ["C", 0.8352, 0.0029, 0.6168], ["C", 0.6698, 0.1683, 0.6174], ["C", 0.8333, 0.5009, 0.6174], ["C", 0.0013, 0.8349, 0.6165], ["C", 0.0018, 0.3365, 0.6179], ["Si", 0.1675, 0.6671, 0.5736], ["Si", 0.3345, 0.0016, 0.5741], ["Si", 0.1674, 0.1672, 0.5737], ["Si", 0.3343, 0.5011, 0.5735], ["Si", 0.5014, 0.8346, 0.5738], ["Si", 0.5008, 0.3338, 0.5741], ["Si", 0.6673, 0.6672, 0.5735], ["Si", 0.8337, 0.001, 0.5737], ["Si", 0.6677, 0.1672, 0.574], ["Si", 0.8333, 0.5002, 0.574], ["Si", 0.0003, 0.8337, 0.5735], ["Si", 0.0003, 0.3341, 0.5741], ["C", 0.1667, 0.5, 0.559], ["C", 0.3333, 0.8333, 0.559], ["C", 0.1667, 1.0, 0.559], ["C", 0.3333, 0.3333, 0.559], ["C", 0.5, 0.6667, 0.559], ["C", 0.5, 0.1667, 0.559], ["C", 0.6667, 0.5, 0.559], ["C", 0.8333, 0.8333, 0.559], ["C", 0.6667, 1.0, 0.559], ["C", 0.8333, 0.3333, 0.559], ["C", 0.0, 0.6667, 0.559], ["C", 0.0, 0.1667, 0.559], ["Si", 0.1667, 0.5, 0.5154], ["Si", 0.3333, 0.8333, 0.5154], ["Si", 0.1667, 1.0, 0.5154], ["Si", 0.3333, 0.3333, 0.5154], ["Si", 0.5, 0.6667, 0.5154], ["Si", 0.5, 0.1667, 0.5154], ["Si", 0.6667, 0.5, 0.5154], ["Si", 0.8333, 0.8333, 0.5154], ["Si", 0.6667, 1.0, 0.5154], ["Si", 0.8333, 0.3333, 0.5154], ["Si", 0.0, 0.6667, 0.5154], ["Si", 0.0, 0.1667, 0.5154], ["C", 0.1667, 0.6667, 0.5008], ["C", 0.3333, 0.0, 0.5008], ["C", 0.1667, 0.1667, 0.5008], ["C", 0.3333, 0.5, 0.5008], ["C", 0.5, 0.8333, 0.5008], ["C", 0.5, 0.3333, 0.5008], ["C", 0.6667, 0.6667, 0.5008], ["C", 0.8333, 0.0, 0.5008], ["C", 0.6667, 0.1667, 0.5008], ["C", 0.8333, 0.5, 0.5008], ["C", 0.0, 0.8333, 0.5008], ["C", 0.0, 0.3333, 0.5008], ["Si", 0.1667, 0.6667, 0.4574], ["Si", 0.3333, 0.0, 0.4574], ["Si", 0.1667, 0.1667, 0.4574], ["Si", 0.3333, 0.5, 0.4574], ["Si", 0.5, 0.8333, 0.4574], ["Si", 0.5, 0.3333, 0.4574], ["Si", 0.6667, 0.6667, 0.4574], ["Si", 0.8333, 0.0, 0.4574], ["Si", 0.6667, 0.1667, 0.4574], ["Si", 0.8333, 0.5, 0.4574], ["Si", 0.0, 0.8333, 0.4574], ["Si", 0.0, 0.3333, 0.4574], ["C", 1.0, 0.5, 0.443], ["C", 0.1667, 0.8333, 0.443], ["C", 0.0, 0.0, 0.443], ["C", 0.1667, 0.3333, 0.443], ["C", 0.3333, 0.6667, 0.443], ["C", 0.3333, 0.1667, 0.443], ["C", 0.5, 0.5, 0.443], ["C", 0.6667, 0.8333, 0.443], ["C", 0.5, 1.0, 0.443], ["C", 0.6667, 0.3333, 0.443], ["C", 0.8333, 0.6667, 0.443], ["C", 0.8333, 0.1667, 0.443], ["Si", 1.0, 0.5, 0.3994], ["Si", 0.1667, 0.8333, 0.3994], ["Si", 0.0, 0.0, 0.3994], ["Si", 0.1667, 0.3333, 0.3994], ["Si", 0.3333, 0.6667, 0.3994], ["Si", 0.3333, 0.1667, 0.3994], ["Si", 0.5, 0.5, 0.3994], ["Si", 0.6667, 0.8333, 0.3994], ["Si", 0.5, 1.0, 0.3994], ["Si", 0.6667, 0.3333, 0.3994], ["Si", 0.8333, 0.6667, 0.3994], ["Si", 0.8333, 0.1667, 0.3994], ["C", 0.1667, 0.6667, 0.3848], ["C", 0.3333, 0.0, 0.3848], ["C", 0.1667, 0.1667, 0.3848], ["C", 0.3333, 0.5, 0.3848], ["C", 0.5, 0.8333, 0.3848], ["C", 0.5, 0.3333, 0.3848], ["C", 0.6667, 0.6667, 0.3848], ["C", 0.8333, 0.0, 0.3848], ["C", 0.6667, 0.1667, 0.3848], ["C", 0.8333, 0.5, 0.3848], ["C", 0.0, 0.8333, 0.3848], ["C", 0.0, 0.3333, 0.3848], ["H", 0.1667, 0.6667, 0.3602], ["H", 0.3333, 0.0, 0.3602], ["H", 0.1667, 0.1667, 0.3602], ["H", 0.3333, 0.5, 0.3602], ["H", 0.5, 0.8333, 0.3602], ["H", 0.5, 0.3333, 0.3602], ["H", 0.6667, 0.6667, 0.3602], ["H", 0.8333, 0.0, 0.3602], ["H", 0.6667, 0.1667, 0.3602], ["H", 0.8333, 0.5, 0.3602], ["H", 0.0, 0.8333, 0.3602], ["H", 0.0, 0.3333, 0.3602], ["Si", 0.9969, 0.4969, 0.0014], ["Si", 0.1634, 0.8263, 0.9981], ["Si", 0.9946, 0.9927, 0.9976], ["Si", 0.1653, 0.3314, 0.9979], ["Si", 0.3302, 0.6654, 0.0005], ["Si", 0.3318, 0.166, 0.9996], ["Si", 0.4981, 0.4984, 0.9998], ["Si", 0.6637, 0.8284, 0.999], ["Si", 0.4956, 0.9966, 0.997], ["Si", 0.6633, 0.3328, 0.0015], ["Si", 0.8307, 0.6643, 0.9994], ["Si", 0.832, 0.1655, 0.9988], ["C", 0.1632, 0.6621, 0.0153], ["C", 0.3287, 0.9955, 0.0133], ["C", 0.1613, 0.1613, 0.0132], ["C", 0.3305, 0.4973, 0.0143], ["C", 0.4976, 0.8318, 0.014], ["C", 0.4968, 0.3316, 0.0152], ["C", 0.6639, 0.6632, 0.015], ["C", 0.8292, 0.9969, 0.0134], ["C", 0.6623, 0.1628, 0.0137], ["C", 0.8302, 0.4976, 0.0152], ["C", 0.998, 0.8289, 0.0141], ["C", 0.9977, 0.3295, 0.0145], ["Si", 0.1665, 0.6665, 0.0581], ["Si", 0.3328, 0.9994, 0.057], ["Si", 0.1657, 0.1659, 0.057], ["Si", 0.3332, 0.4999, 0.0576], ["Si", 0.5005, 0.834, 0.0574], ["Si", 0.5, 0.3338, 0.0581], ["Si", 0.6667, 0.6666, 0.0578], ["Si", 0.8331, 0.9999, 0.0571], ["Si", 0.666, 0.1657, 0.0573], ["Si", 0.8333, 0.5004, 0.0582], ["Si", 0.0005, 0.8334, 0.0573], ["Si", 0.0004, 0.3329, 0.0577], ["C", 0.1667, 0.5, 0.0724], ["C", 0.3333, 0.8333, 0.0724], ["C", 0.1667, 1.0, 0.0724], ["C", 0.3333, 0.3333, 0.0724], ["C", 0.5, 0.6667, 0.0724], ["C", 0.5, 0.1667, 0.0724], ["C", 0.6667, 0.5, 0.0724], ["C", 0.8333, 0.8333, 0.0724], ["C", 0.6667, 1.0, 0.0724], ["C", 0.8333, 0.3333, 0.0724], ["C", 0.0, 0.6667, 0.0724], ["C", 0.0, 0.1667, 0.0724], ["Si", 0.1667, 0.5, 0.116], ["Si", 0.3333, 0.8333, 0.116], ["Si", 0.1667, 1.0, 0.116], ["Si", 0.3333, 0.3333, 0.116], ["Si", 0.5, 0.6667, 0.116], ["Si", 0.5, 0.1667, 0.116], ["Si", 0.6667, 0.5, 0.116], ["Si", 0.8333, 0.8333, 0.116], ["Si", 0.6667, 1.0, 0.116], ["Si", 0.8333, 0.3333, 0.116], ["Si", 0.0, 0.6667, 0.116], ["Si", 0.0, 0.1667, 0.116], ["C", 0.1667, 0.6667, 0.1306], ["C", 0.3333, 0.0, 0.1306], ["C", 0.1667, 0.1667, 0.1306], ["C", 0.3333, 0.5, 0.1306], ["C", 0.5, 0.8333, 0.1306], ["C", 0.5, 0.3333, 0.1306], ["C", 0.6667, 0.6667, 0.1306], ["C", 0.8333, 0.0, 0.1306], ["C", 0.6667, 0.1667, 0.1306], ["C", 0.8333, 0.5, 0.1306], ["C", 0.0, 0.8333, 0.1306], ["C", 0.0, 0.3333, 0.1306], ["Si", 0.1667, 0.6667, 0.174], ["Si", 0.3333, 0.0, 0.174], ["Si", 0.1667, 0.1667, 0.174], ["Si", 0.3333, 0.5, 0.174], ["Si", 0.5, 0.8333, 0.174], ["Si", 0.5, 0.3333, 0.174], ["Si", 0.6667, 0.6667, 0.174], ["Si", 0.8333, 0.0, 0.174], ["Si", 0.6667, 0.1667, 0.174], ["Si", 0.8333, 0.5, 0.174], ["Si", 0.0, 0.8333, 0.174], ["Si", 0.0, 0.3333, 0.174], ["C", 1.0, 0.5, 0.1884], ["C", 0.1667, 0.8333, 0.1884], ["C", 0.0, 0.0, 0.1884], ["C", 0.1667, 0.3333, 0.1884], ["C", 0.3333, 0.6667, 0.1884], ["C", 0.3333, 0.1667, 0.1884], ["C", 0.5, 0.5, 0.1884], ["C", 0.6667, 0.8333, 0.1884], ["C", 0.5, 1.0, 0.1884], ["C", 0.6667, 0.3333, 0.1884], ["C", 0.8333, 0.6667, 0.1884], ["C", 0.8333, 0.1667, 0.1884], ["Si", 1.0, 0.5, 0.232], ["Si", 0.1667, 0.8333, 0.232], ["Si", 0.0, 0.0, 0.232], ["Si", 0.1667, 0.3333, 0.232], ["Si", 0.3333, 0.6667, 0.232], ["Si", 0.3333, 0.1667, 0.232], ["Si", 0.5, 0.5, 0.232], ["Si", 0.6667, 0.8333, 0.232], ["Si", 0.5, 1.0, 0.232], ["Si", 0.6667, 0.3333, 0.232], ["Si", 0.8333, 0.6667, 0.232], ["Si", 0.8333, 0.1667, 0.232], ["C", 0.1667, 0.6667, 0.2466], ["C", 0.3333, 0.0, 0.2466], ["C", 0.1667, 0.1667, 0.2466], ["C", 0.3333, 0.5, 0.2466], ["C", 0.5, 0.8333, 0.2466], ["C", 0.5, 0.3333, 0.2466], ["C", 0.6667, 0.6667, 0.2466], ["C", 0.8333, 0.0, 0.2466], ["C", 0.6667, 0.1667, 0.2466], ["C", 0.8333, 0.5, 0.2466], ["C", 0.0, 0.8333, 0.2466], ["C", 0.0, 0.3333, 0.2466], ["H", 0.1667, 0.6667, 0.2712], ["H", 0.3333, 0.0, 0.2712], ["H", 0.1667, 0.1667, 0.2712], ["H", 0.3333, 0.5, 0.2712], ["H", 0.5, 0.8333, 0.2712], ["H", 0.5, 0.3333, 0.2712], ["H", 0.6667, 0.6667, 0.2712], ["H", 0.8333, 0.0, 0.2712], ["H", 0.6667, 0.1667, 0.2712], ["H", 0.8333, 0.5, 0.2712], ["H", 0.0, 0.8333, 0.2712], ["H", 0.0, 0.3333, 0.2712], ["O", 0.1182, 0.0443, 0.8442], ["Hf", 0.5372, 0.4375, 0.8679], ["Hf", 0.1433, 0.9092, 0.8816], ["O", 0.663, 0.3395, 0.9635], ["O", 0.1053, 0.2845, 0.818], ["O", 0.6805, 0.8318, 0.67], ["Hf", 0.5335, 0.3108, 0.7623], ["O", 0.1978, 0.9846, 0.7833], ["O", 0.8241, 0.6561, 0.9624], ["Sn", 0.8599, 0.8039, 0.9305], ["O", 0.8163, 0.3397, 0.8539], ["O", 0.3137, 0.5191, 0.7848], ["O", 0.6647, 0.316, 0.6704], ["O", 0.9926, 0.9416, 0.8994], ["Hf", 0.6314, 0.1605, 0.8383], ["O", 0.3478, 0.1818, 0.9629], ["O", 0.7402, 0.5613, 0.8494], ["O", 0.6304, 0.1863, 0.9157], ["Sn", 0.2966, 0.9285, 0.7516], ["O", 0.0602, 0.1398, 0.7267], ["Hf", 0.3353, 0.3467, 0.6957], ["O", 0.8588, 0.4587, 0.7997], ["Hf", 0.3188, 0.1442, 0.8211], ["O", 0.1163, 0.869, 0.7269], ["O", 0.4945, 0.4937, 0.9621], ["O", 0.3025, 0.9582, 0.8421], ["O", 0.1306, 0.5324, 0.8359], ["O", 0.5162, 0.1671, 0.7983], ["Hf", 0.9132, 0.4914, 0.7545], ["Sn", 0.2244, 0.7556, 0.8266], ["O", 0.2479, 0.4161, 0.7296], ["O", 0.8332, 0.5823, 0.7218], ["O", 0.9915, 0.001, 0.6681], ["O", 0.5122, 0.8169, 0.9103], ["O", 0.9957, 0.0747, 0.7803], ["O", 0.9728, 0.4468, 0.9075], ["O", 0.7249, 0.3122, 0.7406], ["O", 0.3264, 0.6682, 0.9628], ["O", 0.5068, 0.5093, 0.6696], ["O", 0.0137, 0.3736, 0.77], ["Hf", 0.955, 0.352, 0.8173], ["Hf", 0.4876, 0.2691, 0.9292], ["O", 0.4543, 0.1165, 0.732], ["Hf", 0.578, 0.8044, 0.8672], ["O", 0.4059, 0.3754, 0.9061], ["Hf", 0.3074, 0.5016, 0.8295], ["Hf", 0.6786, 0.6257, 0.7062], ["O", 0.3545, 0.3405, 0.839], ["O", 0.9754, 0.9699, 0.961], ["O", 0.6873, 0.4392, 0.9027], ["Sn", 0.173, 0.3173, 0.9141], ["O", 0.9881, 0.4925, 0.9636], ["Hf", 0.1498, 0.6446, 0.9307], ["Hf", 0.936, 0.032, 0.8258], ["O", 0.5126, 0.0043, 0.6702], ["Hf", 0.813, 0.6292, 0.807], ["O", 0.2783, 0.5456, 0.9129], ["Hf", 0.2979, 0.6142, 0.746], ["Hf", 0.025, 0.6859, 0.6961], ["O", 0.6442, 0.5043, 0.782], ["Hf", 0.9885, 0.8971, 0.7602], ["O", 0.1639, 0.8333, 0.6676], ["Hf", 0.6362, 0.1743, 0.7041], ["O", 0.1004, 0.5924, 0.7288], ["O", 0.8269, 0.838, 0.7254], ["O", 0.3434, 0.0773, 0.9056], ["O", 0.1894, 0.3482, 0.668], ["O", 0.1667, 0.3357, 0.9612], ["O", 0.003, 0.524, 0.669], ["O", 0.2688, 0.76, 0.781], ["Hf", 0.145, 0.2778, 0.7669], ["O", 0.5058, 0.5976, 0.8525], ["O", 0.7748, 0.9111, 0.8535], ["O", 0.3344, 0.1892, 0.6705], ["O", 0.3737, 0.8217, 0.7275], ["O", 0.8359, 0.1631, 0.6709], ["O", 0.6557, 0.8076, 0.9618], ["O", 0.3543, 0.6863, 0.6686], ["O", 0.9872, 0.7027, 0.9085], ["Sn", 0.8157, 0.3234, 0.9375], ["O", 0.8326, 0.1751, 0.9613], ["O", 0.6853, 0.0191, 0.7168], ["O", 0.3955, 0.734, 0.8375], ["O", 0.565, 0.9983, 0.8676], ["O", 0.8626, 0.8355, 0.8018], ["O", 0.6634, 0.6961, 0.9063], ["O", 0.3312, 0.2614, 0.7774], ["O", 0.5099, 0.2427, 0.8538], ["O", 0.5255, 0.4181, 0.7226], ["Hf", 0.4661, 0.9769, 0.9125], ["O", 0.4848, 0.9899, 0.9599], ["O", 0.2569, 0.8054, 0.8998], ["Sn", 0.4848, 0.6455, 0.9353], ["Hf", 0.8851, 0.0321, 0.7011], ["O", 0.9635, 0.696, 0.773], ["O", 0.5069, 0.6717, 0.723], ["O", 0.8335, 0.6725, 0.6695], ["Hf", 0.8747, 0.5339, 0.8784], ["Hf", 0.5142, 0.8305, 0.696], ["O", 0.804, 0.1382, 0.8187], ["O", 0.1591, 0.7964, 0.9616], ["O", 0.0344, 0.7204, 0.8477]]}, "definitions": "The barrier for holes is the channel's valence edge less the insulator's, and that for electrons is the insulator's conduction edge less the channel's. By our own rule, the glass's valence edge passes over one filled level for every 20 anions, which in oxides usually puts it 0.2 to 0.7 eV under the highest, and with nitrogen can put it further. Its conduction edge passes over up to as many empty levels that are spread over fewer than ten atoms.", "notes_on_the_results": {"why_null": "Most of this design's stacks have no gap, so charge can cross their interfaces and pin the line-up. The mean barriers are left null, as are those of each stack with no gap."}, "run_times": ["r²SCAN and HSE06 on the channel's crystal (8 atoms): 8 s on 16 vCPUs (Intel Xeon).", "melt, quench and vibrations of the glass with PET-MAD, 6 runs (105 atoms): 1,996 to 2,386 s each on 4 vCPUs (AMD EPYC).", "r²SCAN relaxation of the glass in the DFT code, 6 runs (105 atoms): 234 to 1,373 s each on 16 vCPUs (Intel Xeon).", "levels of the glass in the DFT code, once with HSE06 and twice with dielectric-dependent PBE0, 6 runs (105 atoms): 673 to 1,485 s each on 16 vCPUs (Intel Xeon).", "melt and quench of the insulator on the channel with PET-MAD, 10 runs (270 atoms): 1,132 to 1,553 s each on 16 vCPUs (AMD EPYC, Intel Xeon).", "r²SCAN relaxation of the stack in the DFT code, 10 runs (366 atoms): 255 to 755 s each on 16 vCPUs (Intel Xeon)."]}